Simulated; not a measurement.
{"formula": "BaMgRuIn2", "space_group": "P4/mmm", "property": "electric field gradients and quadrupole couplings", "method": {"name": "r²SCAN", "program": "dft", "known_error": "In our tests on 74 crystals, 83 quadrupole couplings of various elements lay typically 10% from the measured ones, and within 25% four times in five, though small ones can be far off."}, "notes": ["The gradients are for atoms at rest. Vzz is the tensor's principal value of largest size. A coupling is the size of eQVzz/h, for the isotope's tabulated quadrupole moment Q (Stone, IAEA, INDC(NDS)-0833, 2021).", "Spin–orbit coupling is left out, which can move the gradients at and beside In. In our tests it moved some heavy elements' by next to nothing, and Bi's in Bi₂Se₃ by over half."], "caution": "Some of these results are doubtful; see the notes after them.", "values": {"sites": {"Ba": {"Vzz_1e21_V_per_m2": 1.26, "asymmetry": 0.0, "isotope": "137Ba", "quadrupole_coupling_size_MHz": 7.21, "highest_NQR_line_MHz": 3.61}, "Mg": {"Vzz_1e21_V_per_m2": -3.78, "asymmetry": 0.0, "isotope": "25Mg", "quadrupole_coupling_size_MHz": 18.2, "highest_NQR_line_MHz": 5.46}, "Ru": {"Vzz_1e21_V_per_m2": 0.44, "asymmetry": 0.0, "isotope": "101Ru", "quadrupole_coupling_size_MHz": 4.85, "highest_NQR_line_MHz": 1.45}, "In": {"Vzz_1e21_V_per_m2": -30.9, "asymmetry": 0.33, "Vzz_axis": "at right angles to c (towards a neighbouring Ru)", "isotope": "115In", "quadrupole_coupling_size_MHz": 577, "highest_NQR_line_MHz": 95.4}}}, "structure": {"cell": {"a": 5.19, "c": 5.112}, "sites": [["Ba", "1a", 0, 0, 0], ["Mg", "1c", 0.5, 0.5, 0], ["Ru", "1d", 0.5, 0.5, 0.5], ["In", "2e", 0, 0.5, 0.5]], "relaxed_in": "r²SCAN", "starting_structure": "a calculated one from the Alexandria database"}, "ground_state": {"method": "r²SCAN", "program": "dft", "energy_above_hull_meV_per_atom": 103, "magnetic_order": "none"}, "notes_on_the_results": {"notes": ["By Löwdin's projections, In's p orbital along the axis of Vzz holds 0.90 electrons, and the two across it 0.65 each on average. These counts move charge from anions to cations, so they compare only between sites with like neighbours, and to about 0.03 electron. In our tests such counts followed large changes of a gradient, but not always those of about 10%.", "At Ba, Mg and Ru, a coarser mesh of k-points may change the gradient by up to a quarter, or by 0.04 × 10²¹ V/m² where it is small."]}, "run_times": {"this_property": ["r²SCAN single point with electric field gradients, 2 runs (5 atoms): 12 s (1,296 k-points) and 29 s (2,662 k-points) on 4 vCPUs.", "r²SCAN single point (5 atoms, 640 k-points): 10 s on 4 vCPUs (AMD EPYC).", "Together these used 3.4 vCPU-minutes."]}}